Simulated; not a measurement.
{"formula": "K2CrS3", "space_group": "C2/c", "property": "refractive index and optical absorption", "method": {"name": "r²SCAN+rVV10 by independent particles, moved to HSE06's gap, without excitons, local fields, phonons or spin–orbit coupling", "program": "dft", "known_error": "We have no test on magnets, and in our tests on 54 other crystals with direct gaps over 1.2 eV, it missed the refractive index measured below the gap by 3% on average."}, "notes": ["HSE06 can open a false gap in a magnetic chalcogenide, pnictide or intermetallic compound of V, Cr, Fe, Co or Ni that is really a metal, or make a real gap far too wide: in one of our tests three times the measured one.", "The onsets share the error of HSE06's gap. In our tests on 44 magnetic insulators of 3d metals, HSE06 missed the measured gap, mostly an edge of absorption, by 0.7 eV on average, and was usually too wide.", "The remaining notes are on the crystal's structure and ground state.", "Without a U, the gap in r²SCAN+rVV10 of a compound with moments on an open d shell can be several times too narrow.", "r²SCAN+rVV10 can choose the wrong magnetic order, or give one to a crystal that really has none."], "caution": "Some of these results are doubtful; see the notes after them.", "structure": {"cell": {"a": 11.412, "b": 8.157, "c": 6.474, "beta": 97.42}, "sites": [["K", "8f", 0.1583, 0.1592, 0.1926], ["Cr", "4e", 0, 0.5772, 0.25], ["S", "4e", 0, 0.8435, 0.25], ["S", "8f", 0.1308, 0.4571, 0.488]], "relaxed_in": "r²SCAN+rVV10", "starting_structure": "a calculated one from the Alexandria database"}, "values": {"refractive_index_at_long_wavelengths": 2.47, "electronic_permittivity": 6.09, "refractive_index_at_589_nm": 2.7, "refractive_index_at_589_nm_by_polarisation": {"at 18° from a": 2.33, "along b": 2.68, "at 26° from c": 3.05}, "birefringence_at_long_wavelengths": 0.429, "birefringence_at_589_nm": 0.718, "abbe_number": null, "onset_of_direct_absorption_at_1_per_μm_eV": 1.23, "onset_above_band_gap_eV": 0.07, "onset_of_direct_absorption_at_10_per_μm_eV": 2.11, "direct_absorption_at_589_nm_per_μm": 9.9, "efficiency_of_an_ideal_solar_cell_0.5_μm_thick_by_direct_absorption_percent": 30.8}, "ground_state": {"method": "r²SCAN+rVV10", "program": "dft", "energy_above_hull_meV_per_atom": 61, "magnetic_order": "ferromagnetic", "kind_of_order_is_decided_in_this_method": false}, "notes_on_the_results": {"notes": ["Every transition is moved up by 0.65 eV, which makes the least direct gap 1.17 eV, as in HSE06. That is also its band gap.", "The transition across r²SCAN+rVV10's least direct gap, at Γ, is weak: its Kane energy 2|p|²/m is 0.02 eV, as a mean over polarisations. The first transition at that point whose mean Kane energy is 1 eV or more lies 2.02 eV higher.", "Some polarisation reaches 1 per μm at 1.21 eV, and at 1.44 eV all of them do, a spread of 0.23 eV. The first polarisation lies nearly perpendicular to the ab plane and the last at 24° from a, 63° apart.", "Up to 8 eV, the mean ε₂, smoothed by 0.1 eV, has peaks of 6.0 at 3.1 eV, 4.9 at 4.2 eV, 4.4 at 4.8 eV and 4.1 at 7.2 eV.", "Light of 589 nm lies above the direct gap, so the index there is the real part of a complex one, which we haven't tested and which can change fast with the wavelength. The mean index doesn't rise from 656 nm to 486, where it is 2.68 and 2.52, so it has no Abbe number.", "Sunlight (AM1.5G) offers 41.6 mA/cm² above the band gap of 1.17 eV, of which a film 500 nm thick on a mirror, with no reflection at its front, absorbs 38.4. With only the radiative loss of a perfect absorber with that gap, a film's efficiency would be 30.8%. That is as uncertain as the absorption near the edge.", "The shift exceeds the gap that it corrects, so the strength of the absorption near the edge is uncertain. Where that absorption is strong, the index is uncertain too, even at long wavelengths. In a magnet one shift for all transitions is crude, and those within an ion's own shell, which colour many such crystals, are missing.", "The remaining notes are on the crystal's structure and ground state.", "The magnetic order is undecided, since the lowest states are too close to rank with confidence.", "The gap depends on the order: in r²SCAN+rVV10 and on the same k-points, another state, with opposed spins and no net moment, has a gap that is 0.13 eV wider."]}, "run_times": {"this_property": ["HSE06 single point with band energies (12 atoms, 36 k-points, bands at 5 k-points, spin-polarised): 88 s on 16 vCPUs (Intel Xeon).", "r²SCAN+rVV10 single point with independent-particle optics (12 atoms, 144 k-points, 72-point k-mesh for the optics, 117 bands, k·p interpolation between the k-points, spin-polarised): 47 s on 16 vCPUs (Intel Xeon).", "r²SCAN+rVV10 single point with independent-particle optics (12 atoms, 144 k-points, 1 k-point for the optics, 29 empty bands, spin-polarised): 49 s on 16 vCPUs (Intel Xeon).", "Together these used 49 vCPU-minutes."]}}